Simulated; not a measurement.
{"formula": "Cs2SrYbAs2", "space_group": "P-4m2", "property": "Bader charges", "method": {"name": "r²SCAN+rVV10, with Bader's analysis of the density", "program": "our DFT code", "known_error": "In our tests on over 100 crystals, our DFT code's and VASP's mean charges of an element differed by 0.01 e in the median, and by about 0.3 e at most, in perchlorates, where our DFT code's match a calculation with all the electrons."}, "notes": ["A Bader charge is not an oxidation state: in a salt it's usually smaller, and in an alloy it also counts how the atoms share the space.", "Our own script averages the atoms' charges, and gives any maximum of the density on a bond between two like atoms of a non-metal or metalloid to those atoms.", "The values leave out spin–orbit coupling.", "The remaining notes are on the crystal's structure and ground state.", "r²SCAN binds trivalent Yb too weakly, by about 0.6 eV for each Yb atom beyond its usual error, and divalent YbCl₂ by 0.4, in our tests against measurement.", "r²SCAN puts ytterbium's filled 4f states too high, so the real gap may be much wider than r²SCAN's."], "structure": {"cell": {"a": 5.261, "c": 8.246}, "sites": [["Cs", "2g", 0, 0.5, 0.3763], ["Sr", "1a", 0, 0, 0], ["Yb", "1b", 0.5, 0.5, 0], ["As", "2g", 0, 0.5, 0.8178]], "relaxed_in": "r²SCAN+rVV10", "starting_structure": "a calculated one from the Open Quantum Materials Database"}, "values": {"mean_charges_e": {"Cs": 0.67, "Sr": 1.33, "Yb": 1.29, "As": -1.98}, "mean_basin_volumes_Å3": {"Cs": 42.9, "Sr": 20.8, "Yb": 21.5, "As": 49.9}}, "ground_state": {"method": "r²SCAN+rVV10", "program": "our DFT code", "energy_above_hull_meV_per_atom": 30, "magnetic_order": "none"}, "notes_on_the_results": {"notes": ["The remaining notes are on the crystal's structure and ground state.", "Spin–orbit coupling takes the ground state's density of states at the Fermi level from 0.00 to 6.77 per eV per atom."]}, "run_times": {"this_property": ["Our DFT code, r²SCAN+rVV10 single point with Bader charges (6 atoms, 384 k-points): 32 s on 4 vCPUs (Intel Xeon)."]}}